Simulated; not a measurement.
{"material": "anatase TiO₂ with 3 Zr for Ti in 8 formula units, with its cations in a quasi-random order, stress-free", "wanted": "its permittivity, soft modes and gap, as a capacitor's dielectric", "series": ["anatase TiO₂ with n times 1 Zr for Ti, with its cations in a quasi-random order, stress-free: the share changes", "anatase TiO₂ with 3 M for Ti in 8 formula units, with its cations in a quasi-random order, stress-free: M changes"], "method": "Plane-wave PAW DFT in VASP 6.6.1 (a patched build, r10), at 0 K and without spin, in a neutral periodic cell, Ti₅Zr₃O₁₆. It has a cutoff of 600 eV, mostly the GW potentials, a correction for Pulay stress, and 8 k-points, moved a quarter of a step off Γ. Its cations' order is the one in that cell whose pair correlations are nearest to a random alloy's. The learned potential PET-MAD searched for distortions from 34 shaken starts, and PBEsol relaxed its lowest minimum. Each functional relaxed the atoms and the lattice itself, and went on downhill wherever a vibration at Γ was unstable, alone or with a strain, whose stiffness was taken from the learned potential. So only distortions with this cell's period were tried. Force constants are by central differences: along all 69 directions in PBEsol, and along the soft and polar ones (13 in r²SCAN+rVV10 and 15 in the LDA) in the others, with PBEsol's between the rest. Optical permittivities and Born charges are by perturbation theory, which VASP doesn't have for meta-GGAs. So each permittivity that is labelled r²SCAN+rVV10 has that functional's structure and forces, but PBEsol's optical part and Born charges on that structure. For fields of 1 MV/cm, the atoms are relaxed at fixed strain under the field's forces on their zero-field Born charges, with the symmetry that the field leaves. Gaps are on a finer mesh through Γ. A hybrid's is for the r²SCAN+rVV10 structure, as PBEsol's gap there plus the hybrid's change from it on a coarse mesh. The dielectric-dependent hybrid is PBE0 with its share of exact exchange set to 1 over PBEsol's mean optical permittivity there.", "definitions": "Permittivities are relative and at fixed strain, for one domain with classical ions at 0 K, and have no part from moving walls, hopping defects or carriers. a, b and c are the conventional axes of the ideal anatase structure, as this cell deforms them. Where it shears them, values along a, b and c are along the three perpendicular directions that lie nearest to them. A mean is a third of the trace. A numerical range is for every force constant being 0.1 eV/Å² stiffer or softer, and a permittivity is given as over a value where a direction that carries a dipole is too flat to resolve. The permittivity between two fields is the change in electric displacement over the change in field, each applied to the relaxed cell. An axis's soft mode is the lowest transverse vibration that gives at least a tenth of the ions' permittivity along it, or else the one that gives most. Where several give about a tenth, a slight change in the forces can change which that is. A negative frequency is an imaginary one. A polar distortion is one that allows a polarisation which the ions on their ideal sites wouldn't, and may be only a dopant's off-centring. Shifts are from the nearest ideal sites, less the anions' mean shift. Their polarisation has no part from the electrons, and includes that of the atoms that move around a dopant or vacancy, which isn't ferroelectricity. Space groups hold within 0.012 Å, and coordinations are Hoppe's effective ones. A cell's framework is the bonds of the cations on Ti's sites, up to 1.3 times each one's mean length. The cell counts as its phase while it keeps most of the ideal framework's bonds, gains few others, and keeps roughly its shape, so it may be tilted, distorted, or rebuilt around a dopant.", "known_errors": ["Against measurements, where the first method is judged by marks that were set beforehand. In these checks alone, a cell with any polar distortion counts as having a 1/ε of 0, since none of the measured crystals is ferroelectric.", "1/ε of rutile, anatase, SnO₂ and GeO₂ at room temperature, in r²SCAN+rVV10, PBEsol and the LDA: 7 values are off by a mean 27%, 31% and 21%, or with signs −23%, −31% and −19% (mark 20%). That misses.", "1/ε of rutile, titanates and BaZrO₃ under 50 K, in r²SCAN+rVV10, PBEsol and the LDA: 6 values are off by a mean 32%, 49% and 31%, or with signs −27%, −49% and −2.7% (mark 20%). That misses.", "1/ε between undoped oxides or their axes, in r²SCAN+rVV10, PBEsol and the LDA: 20 changes are off by 23%, 24% and 26% of their mean size (mark 50%); the sign is right in 20, 20 and 20 of 20 (mark 80%). That passes. Scored again afterwards, with each polar cell's own permittivity: 20 changes are off by 24%, 26% and 26% of their mean size; the sign is right in 20, 19 and 20 of 20.", "1/ε with doping or alloying, in rutile, perovskites and MgO, where Al in rutile has only a sign, in r²SCAN+rVV10, PBEsol and the LDA: 7 changes are off by 132%, 122% and 136% of their mean size (mark 50%); the sign is right in 8, 5 and 7 of 10 (mark 80%). That misses. Scored again afterwards, with each polar cell's own permittivity: 7 changes are off by 62%, 72% and 63% of their mean size; the sign is right in 8, 6 and 7 of 10.", "SrTiO₃'s permittivity between ±1 MV/cm at room temperature, from a fit that is probably extrapolated, and which of two directions in rutile a field lowers more, in r²SCAN+rVV10, PBEsol and the LDA: 1 value is off by 39%, 54% and 17%, or with signs 39%, 54% and 17% (mark 30%); the sign is right in 1, 1 and 1 of 1 (mark 100%). That misses.", "Undoped oxides' soft modes at room temperature, in r²SCAN+rVV10, PBEsol and the LDA: 11 values are off by a mean 17%, 27% and 15%, or with signs −14%, −27% and −9% (mark 15%). That misses.", "Undoped oxides' lattice constants at room temperature, in r²SCAN+rVV10, PBEsol and the LDA: 12 values are off by a mean 0.2%, 0.3% and 1.2%, or with signs −0.2%, −0.3% and −1.2% (mark 0.5%). That passes.", "Undoped oxides' optical permittivity, which for the first method is PBEsol's on its structure, in r²SCAN+rVV10, PBEsol and the LDA: 7 values are off by a mean 15%, 16% and 15%, or with signs 15%, 16% and 15% (mark 10%). That misses.", "Undoped oxides' gaps, mostly optical ones, in HSE06, the dielectric-dependent hybrid, r²SCAN+rVV10, PBEsol and the LDA: 18 values are off by a mean 8%, 6%, 29%, 42% and 40%, or with signs −2.6%, 3.0%, −29%, −42% and −40% (mark 10%); 11 changes are off by 38%, 20%, 38%, 48% and 43% of their mean size (mark 50%); the sign is right in 10, 11, 10, 9 and 10 of 11 (mark 80%). That passes.", "A ferroelectric cell's permittivity is that of one frozen domain. So a dopant or strain that makes it more polar can lower it here, and yet raise it at room temperature, by bringing the Curie point nearer. No such permittivity has a check against measurements.", "A finer k-mesh moved a soft mode's force constant by up to 0.1 eV/Å² in rutile, anatase and SrTiO₃, which is about 3% of a permittivity of 100, and 30% of one of 1,000. Equivalent axes can differ by as much. Four cases were repeated whole on finer meshes, which moved their gaps by under 1%.", "In the first 63 repeats in Quantum ESPRESSO, with other potentials, PBEsol's 1/ε differed by a median 3%. Soft crystals differed more: KTaO₃'s permittivity was about 330 here and 2,500 there, and BaO's 109 and 75.", "A doped cell is one arrangement, and not an average over them. So the arrangement, and the cell's shape, can decide the sign of a change, and of a trend with the share.", "The learned potential slightly favours polar forms. Of the first 135 cells that were searched again from another seed, two ended lower, by 1 and 4 meV per formula unit. "], "doubts": ["Some of these results are doubtful; see the notes after them."], "static_permittivity_along_a_b_c": {"r²SCAN+rVV10": [117, 117, 29.6], "PBEsol": [110, 110, 32.0], "LDA": [88.4, 88.4, 22.3]}, "mean_static_permittivity": {"r²SCAN+rVV10": 88.0, "PBEsol": 84.1, "LDA": 66.3}, "principal_static_permittivities": {"r²SCAN+rVV10": [22.9, 69.7, 171], "PBEsol": [23.8, 66.8, 162], "LDA": [21.8, 74.7, 103]}, "optical_permittivity_along_a_b_c": {"PBEsol on the r²SCAN+rVV10 structure": [5.9, 5.9, 5.39], "PBEsol": [5.88, 5.88, 5.39], "LDA": [5.92, 5.92, 5.39]}, "along b (the most polarisable axis in PBEsol)": {"static_permittivity's_numerical_range": {"r²SCAN+rVV10": [96.4, 175], "PBEsol": [93.5, 147], "LDA": [78.4, 112]}, "permittivity_between_fields_of_±1_MV_per_cm": {"r²SCAN+rVV10": 77.7, "PBEsol": 81.8, "LDA": 63.3}, "polarisation_gained_in_each_field_uC_per_cm2": {"r²SCAN+rVV10": [4.74, 8.84], "PBEsol": [4.71, 9.59], "LDA": [4.9, 6.13]}, "energy_stored_in_each_field_J_per_cm3": {"r²SCAN+rVV10": [1.96, 2.73], "PBEsol": [1.96, 2.65], "LDA": [2.09, 2.62]}}, "soft_mode_along_a_b_c_per_cm": {"r²SCAN+rVV10": [35, 35, 35], "PBEsol": [38, 38, 38], "LDA": [38, 38, 299]}, "its_share_of_the_ions'_permittivity": {"r²SCAN+rVV10": [0.45, 0.45, 0.23], "PBEsol": [0.41, 0.41, 0.24], "LDA": [0.21, 0.21, 0.39]}, "the_cell's_lowest_and_highest_optical_vibration_per_cm": {"PBEsol": [38, 810]}, "gap_eV": {"r²SCAN+rVV10": 2.66, "PBEsol": 2.3, "LDA": 2.24, "HSE06": 3.82, "dielectric-dependent hybrid": 3.86}, "dielectric-dependent_hybrid's_share_of_exact_exchange": 0.175, "space_group": {"r²SCAN+rVV10": "P2, whose arrangement is itself polar", "PBEsol": "P2, whose arrangement is itself polar", "LDA": "P2, barely polar"}, "a_b_c_A": {"r²SCAN+rVV10": [3.858, 3.858, 10.015], "PBEsol": [3.851, 3.851, 10.03], "LDA": [3.822, 3.822, 9.954]}, "angles_deg": {"r²SCAN+rVV10": [89.7, 89.7, 90.1], "PBEsol": [89.7, 89.7, 90.1], "LDA": [89.8, 89.8, 90.1]}, "volume_per_formula_unit_A3": {"r²SCAN+rVV10": 37.26, "PBEsol": 37.18, "LDA": 36.35}, "mean_polar_shift_of_Ti_along_a_b_c_A": {"r²SCAN+rVV10": [-0.014, 0.014, 0.0], "PBEsol": [-0.016, 0.016, 0.0], "LDA": [-0.006, 0.006, 0.0]}, "polarisation_of_the_ions'_shifts_by_formal_charges_uC_per_cm2": {"r²SCAN+rVV10": 1.7, "PBEsol": 2.0, "LDA": 0.7}, "what_explains_them_in_r²SCAN+rVV10": {"by_element": {"Zr": {"mean_bond_A": 2.072, "shortest_bond_A": 2.041, "coordination": 6.0, "largest_shift_A": 0.08, "mean_PBEsol_born_charge_along_a_b_c_e": [6.01, 6.01, 5.47]}, "Ti": {"mean_bond_A": 1.956, "shortest_bond_A": 1.906, "coordination": 5.8, "largest_shift_A": 0.09, "mean_PBEsol_born_charge_along_a_b_c_e": [6.17, 6.17, 5.33]}, "O": {"largest_shift_A": 0.14, "mean_PBEsol_born_charge_along_a_b_c_e": [-3.06, -3.06, -2.69]}}, "framework's_bonds": {"ideal": 48, "lost": 0, "new": 0}, "valence_edge": {"over_the_mean_potential_at_the_oxygen_cores_eV": 122.27, "elements'_shares": {"O": 0.97}}, "conduction_edge": {"over_the_mean_potential_at_the_oxygen_cores_eV": 124.94, "elements'_shares": {"Ti": 0.94}}}, "changes": {"from": "anatase TiO₂, stress-free", "1000 over the mean static permittivity": {"r²SCAN+rVV10": -9.6, "PBEsol": -7.4, "LDA": -7.3, "methods_agree_on_the_sign": "yes"}, "the permittivity between fields of ±1 MV/cm along the most polarisable axis": {"r²SCAN+rVV10": 20.4, "PBEsol": 19.2, "LDA": 10.2, "methods_agree_on_the_sign": "yes"}, "the gap, in eV": {"r²SCAN+rVV10": 0.11, "PBEsol": 0.16, "LDA": 0.13, "HSE06": 0.13, "dielectric-dependent hybrid": 0.36, "methods_agree_on_the_sign": "yes"}}, "r²SCAN+rVV10_structure": {"cell_A": [[3.854, 3.854, 0.02], [3.862, -3.862, 0.0], [-0.023, -0.023, -10.015]], "fractional_positions": {"Zr": "0.0000 0.4949 0.5000; 0.2538 0.7551 0.7571; 0.7462 0.7551 0.2429", "Ti": "0.5000 0.0052 0.5000; 0.2519 0.2496 0.2432; 0.0000 0.9966 0.0000; 0.7481 0.2496 0.7568; 0.5000 0.4841 0.0000", "O": "0.0100 0.4934 0.2886; 0.9900 0.4934 0.7114; 0.9937 0.0126 0.8035; 0.4903 0.0109 0.2941; 0.2516 0.2480 0.0392; 0.2591 0.2416 0.4498; 0.5097 0.0109 0.7059; 0.0063 0.0126 0.1965; 0.2590 0.7598 0.5453; 0.2498 0.7504 0.9668; 0.5051 0.4882 0.8033; 0.7409 0.2416 0.5502; 0.7502 0.7504 0.0332; 0.7410 0.7598 0.4547; 0.7484 0.2480 0.9608; 0.4949 0.4882 0.1967"}}, "notes_on_the_results": {"doubts": ["In r²SCAN+rVV10 and PBEsol a vibration that carries a dipole is so soft that the static permittivity along b (the most polarisable axis in PBEsol) is uncertain by more than 20%.", "In r²SCAN+rVV10 and PBEsol a field of 1 MV/cm seems to switch the cell to another polarisation or form, which may even lie slightly lower, so the permittivity between the fields includes that jump, and may not be reversible.", "In r²SCAN+rVV10 and PBEsol the cell is polar, so its permittivity may be a frozen ferroelectric's, and far from that at room temperature."]}, "run_times": ["a search with the learned potential PET-MAD (24 atoms): 145 s on 16 vCPUs (AMD EPYC).", "PBEsol relaxation in VASP, 2 runs (24 atoms): 163 to 248 s each on 16 vCPUs (AMD EPYC).", "PBEsol forces on displaced atoms in VASP, 3 runs (24 atoms): 873 to 1,429 s each on 16 vCPUs (AMD EPYC, Intel Xeon).", "r²SCAN+rVV10 relaxation in VASP (24 atoms): 682 s on 16 vCPUs (AMD EPYC).", "PBEsol permittivity and Born charges by perturbation theory in VASP, 2 runs (24 atoms): 456 to 503 s each on 16 vCPUs (AMD EPYC).", "r²SCAN+rVV10 forces on displaced atoms in VASP, 2 runs (24 atoms): 1,200 to 1,551 s each on 16 vCPUs (AMD EPYC).", "r²SCAN+rVV10 relaxation under constant forces in VASP, 3 runs (24 atoms): 839 to 1,439 s each on 16 vCPUs (AMD EPYC, Intel Xeon).", "r²SCAN+rVV10 levels on a fine mesh in VASP (24 atoms): 515 s on 16 vCPUs (AMD EPYC).", "PBEsol relaxation under constant forces in VASP, 2 runs (24 atoms): 266 to 1,005 s each on 16 vCPUs (AMD EPYC, Intel Xeon).", "PBEsol levels on a fine mesh in VASP, 2 runs (24 atoms): 234 to 653 s each on 16 vCPUs (AMD EPYC).", "LDA relaxation in VASP (24 atoms): 198 s on 16 vCPUs (AMD EPYC).", "LDA forces on displaced atoms in VASP, 2 runs (24 atoms): 196 to 605 s each on 16 vCPUs (AMD EPYC).", "LDA permittivity and Born charges by perturbation theory in VASP (24 atoms): 463 s on 16 vCPUs (AMD EPYC).", "LDA relaxation under constant forces in VASP, 2 runs (24 atoms): 165 to 265 s each on 16 vCPUs (AMD EPYC, Intel Xeon).", "LDA levels on a fine mesh in VASP (24 atoms): 204 s on 16 vCPUs (AMD EPYC).", "HSE06 single point in VASP (24 atoms): 803 s on 32 vCPUs (AMD EPYC).", "dielectric-dependent hybrid single point in VASP (24 atoms): 1,006 s on 32 vCPUs (AMD EPYC)."]}